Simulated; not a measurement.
{"formula": "La2ZnCrO6", "space_group": "P-1", "property": "phonon spectrum", "method": {"name": "harmonic phonons by finite displacements in r²SCAN+U", "program": "Our DFT code for the forces and phonopy 4.13 for the interpolation, with our own scripts for the force constants and sums", "known_error": "In our tests of r²SCAN, 11 of 136 crystals with a measured structure had an imaginary mode, and in 7 crystals whose lowest mode was at 20i to 73i cm⁻¹, VASP's lay within 9 cm⁻¹ of it."}, "notes": ["The force constants are from frozen waves at 8 distinct wavevectors, on a superlattice that is at least 10 Å across.", "The LO–TO splitting is from Born charges and ε∞ found by perturbation theory in our DFT code with PBEsol+U, on the crystal as relaxed in PBEsol+U, with a U of 2.8 eV on Cr, so the longitudinal modes and the highest frequency are less sure than the rest.", "The zone's boundary is listed only where a wave doubles the cell.", "The dispersion's lines are in the reciprocal axes of the conventional cell, and run from Γ up to the wave that doubles the primitive cell. A point with * is interpolated, which is least sure for the lowest branches, and can make a real mode imaginary. At ζ = 0 the longitudinal modes have their shift for that direction.", "A negative frequency is an imaginary one.", "Wavevectors q are in the reciprocal axes of the conventional cell.", "The remaining notes are on the crystal's structure and ground state.", "r²SCAN+U can choose the wrong magnetic order, or give one to a crystal that really has none.", "With a U, an order of the d orbitals can distort a crystal far more than it really does."], "caution": "Some of these results are doubtful; see the notes after them.", "values": {"has_imaginary_modes": true, "most_imaginary_frequency_cm-1": -57, "most_imaginary_at": "q = (1/2, 1/2, 0)", "highest_frequency_cm-1": 709, "optical_frequencies_at_gamma_cm-1": [81, 94, 123, 133, 150, 154, 154, 164, 194, 201, 235, 246, 268, 285, 350, 366, 388, 390, 400, 416, 450, 455, 496, 529, 539, 574, 708], "frequencies_at_zone_boundary_cm-1": {"q = (1/2, 1/2, 0)": [-57, 66, 92, 100, 125, 147, 150, 155, 160, 169, 203, 211, 250, 258, 282, 297, 326, 338, 358, 397, 406, 439, 460, 487, 494, 524, 544, 578, 623, 683], "q = (0, 1/2, 1/2)": [62, 70, 96, 97, 121, 126, 154, 155, 189, 191, 200, 210, 229, 246, 267, 282, 316, 336, 351, 389, 411, 427, 452, 467, 471, 492, 523, 564, 686, 686], "q = (1/2, 0, 0)": [63, 72, 92, 106, 111, 114, 130, 155, 188, 194, 200, 210, 213, 218, 263, 278, 307, 329, 372, 382, 401, 405, 455, 473, 494, 518, 526, 548, 690, 694], "q = (0, 1/2, 0)": [64, 84, 87, 97, 98, 106, 142, 151, 174, 194, 201, 212, 217, 226, 260, 266, 288, 356, 362, 374, 380, 407, 457, 461, 512, 524, 531, 546, 687, 693], "q = (1/2, 1/2, 1/2)": [74, 87, 93, 95, 100, 128, 141, 161, 172, 184, 232, 237, 255, 257, 275, 280, 321, 339, 345, 382, 401, 426, 465, 484, 498, 532, 533, 583, 640, 670], "q = (1/2, 0, 1/2)": [74, 76, 90, 100, 109, 126, 169, 178, 194, 197, 205, 213, 234, 245, 286, 294, 298, 339, 370, 384, 396, 417, 456, 461, 470, 484, 525, 561, 687, 688], "q = (0, 0, 1/2)": [78, 88, 90, 92, 98, 135, 154, 155, 184, 193, 199, 219, 242, 252, 265, 274, 282, 333, 335, 361, 395, 403, 455, 478, 504, 534, 548, 576, 616, 686]}, "dispersion_cm-1": {"(ζ, 0, 0)": {"ζ = 0": [0, 0, 0, 81, 94, 127, 133, 150, 154, 160, 164, 198, 214, 245, 267, 285, 303, 351, 388, 388, 394, 400, 450, 455, 493, 496, 529, 552, 657, 708], "ζ = 1/4*": [38, 56, 94, 100, 110, 126, 132, 142, 156, 164, 176, 208, 216, 240, 269, 283, 297, 334, 375, 389, 395, 415, 459, 468, 478, 508, 540, 543, 667, 708], "ζ = 1/2": [63, 72, 92, 106, 111, 114, 130, 155, 188, 194, 200, 210, 213, 218, 263, 278, 307, 329, 372, 382, 401, 405, 455, 473, 494, 518, 526, 548, 690, 694]}, "(0, ζ, 0)": {"ζ = 0": [0, 0, 0, 81, 94, 123, 133, 150, 154, 155, 172, 194, 213, 245, 268, 285, 292, 362, 386, 388, 400, 401, 450, 455, 488, 496, 530, 559, 654, 708], "ζ = 1/4*": [41, 56, 89, 99, 116, 118, 129, 142, 152, 166, 175, 196, 215, 238, 272, 282, 290, 355, 364, 381, 395, 406, 455, 474, 488, 502, 537, 552, 665, 707], "ζ = 1/2": [64, 84, 87, 97, 98, 106, 142, 151, 174, 194, 201, 212, 217, 226, 260, 266, 288, 356, 362, 374, 380, 407, 457, 461, 512, 524, 531, 546, 687, 693]}, "(0, 0, ζ)": {"ζ = 0": [0, 0, 0, 81, 94, 133, 142, 150, 154, 155, 174, 194, 201, 244, 268, 285, 312, 351, 366, 388, 390, 400, 450, 455, 471, 496, 539, 568, 635, 708], "ζ = 1/4*": [58, 70, 99, 107, 115, 123, 142, 145, 159, 172, 187, 197, 212, 256, 264, 276, 293, 337, 351, 375, 394, 402, 454, 472, 483, 519, 536, 568, 633, 702], "ζ = 1/2": [78, 88, 90, 92, 98, 135, 154, 155, 184, 193, 199, 219, 242, 252, 265, 274, 282, 333, 335, 361, 395, 403, 455, 478, 504, 534, 548, 576, 616, 686]}}, "density_of_states": {"bin_width_cm-1": 40, "percent_of_modes": [0, 5, 11, 7, 11, 8, 8, 5, 5, 7, 4, 7, 5, 6, 2, 0, 3, 3], "percent_imaginary": 0.3}, "mean_frequency_cm-1": null, "zero_point_energy_meV_per_atom": null, "vibrational_entropy_J_per_K_mol_atoms": null, "isochoric_heat_capacity_J_per_K_mol_atoms": null}, "structure": {"cell": {"a": 5.457, "b": 5.508, "c": 5.512, "alpha": 60.28, "beta": 60.83, "gamma": 89.87}, "sites": [["La", "2i", 0.2424, 0.7419, 0.5067], ["Zn", "1a", 0, 0, 0], ["Cr", "1e", 0.5, 0.5, 0], ["O", "2i", 0.2102, 0.3031, 0.0087], ["O", "2i", 0.2218, 0.306, 0.4876], ["O", "2i", 0.3421, 0.817, 0.9246]], "relaxed_in": "r²SCAN+U (U = 1 eV on Cr)", "starting_structure": "a calculated one from the Alexandria database"}, "ground_state": {"method": "r²SCAN+U", "program": "our DFT code", "energy_above_hull_meV_per_atom": 21, "magnetic_order": "antiferromagnetic", "kind_of_order_is_decided_in_this_method": false}, "notes_on_the_results": {"notes": ["There are imaginary modes at 1 of the 8 wavevectors that were calculated. The lowest calculated mode is 57i cm⁻¹ at q = (1/2, 1/2, 0). It has 57% of its kinetic energy on La and 43% on O. O moves furthest. So the crystal would distort at 0 K, unless zero-point motion prevents it. Heat can make such a structure stable, which harmonic phonons can't show.", "The optical frequencies at Γ are without the shift of the longitudinal modes, which takes none above the highest.", "The sums over the modes don't count as values, since they need every mode to be real. With every imaginary mode, which is 0.3% of all, taken as a real one of the same size, the sums over the zone give a mean frequency of 308 cm⁻¹, a zero-point energy of 57.3 meV per atom, and at 298 K an entropy of 22.7 and a heat capacity of 20.2 J/(K·mol of atoms). The lowest gap in the spectrum runs from 583 to 616 cm⁻¹.", "The forces are those of its calculated antiferromagnetic order at 0 K.", "Its d or f orbitals are ordered, and how its modes split depends on which of their states the search found.", "The remaining notes are on the crystal's structure and ground state.", "The crystal's relaxation began in space group R-3 with 10 atoms in the primitive cell, and didn't keep that symmetry.", "The magnetic order is undecided, since the lowest states are too close to rank with confidence.", "The gap depends on the order: in r²SCAN+U and on the same k-points, another state, with a net moment of 2.0 μB per formula unit, has a gap that is 0.21 eV narrower.", "In our tests on oxides of tetravalent or pentavalent Cr, so narrow a gap in r²SCAN with a U was typically a quarter of HSE06's. So it may be several times too narrow, though the only one that we could set against measurement was too wide."]}, "run_times": {"this_property": ["Our DFT code, r²SCAN+U single point, 151 runs (spin-polarised): from 44 s (20 atoms, 256 k-points) to 5.3 min (40 atoms, 128 k-points) on 16 vCPUs, summing to 4.5 h.", "Our DFT code, PBEsol+U single point, 4 runs (20 atoms, spin-polarised): from 11 s (24 k-points, light settings) to 27 s (40 k-points) on 4 vCPUs (AMD EPYC), summing to 78 s.", "Our DFT code, PBEsol+U single point, 2 runs (20 atoms, spin-polarised): 25 s (192 k-points) and 27 s (196 k-points) on 16 vCPUs (AMD EPYC).", "Our DFT code, PBEsol+U search for the lowest filling of the orbitals, 2 runs (20 atoms, 12 k-points, spin-polarised, light settings): 8 s to 2.6 min each on 4 vCPUs (AMD EPYC).", "Our DFT code, PBEsol+U relaxation (20 atoms, 96 k-points, spin-polarised, 8 steps): 33 s on 16 vCPUs (AMD EPYC).", "Our DFT code, PBEsol+U single point with band energies, 3 runs (20 atoms, 196 k-points, spin-polarised): from 20 s (bands at 15 k-points) to 60 s (bands at 286 k-points) on 16 vCPUs (AMD EPYC), summing to 1.7 min.", "Our DFT code, PBEsol+U DFPT permittivity and Born charges with their ground state (20 atoms, 108 k-points, further k-points of its own for the field's response, spin-polarised): 3.6 min on 16 vCPUs (AMD EPYC).", "phonopy, phonon spectrum and thermal properties from given force constants (10 atoms): 6 s on 4 vCPUs (AMD EPYC).", "phonopy, phonon density of states from given force constants (10 atoms): 5 s on 4 vCPUs (AMD EPYC).", "phonopy, phonon dispersion from given force constants (10 atoms): 2 s on 4 vCPUs (AMD EPYC).", "Together these used 75 vCPU-hours."]}}